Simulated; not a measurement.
{"formula": "SrAl2Sb2O7", "space_group": "R32", "property": "point defect", "of": {"defect": "F on O's site", "site": ["O", "3b", 0, 0, 0.5]}, "method": {"name": "HSE06 supercell at one k-point, with the atoms held where r²SCAN left them after a search in PBEsol, and corrected for its size", "program": "VASP 6.6.1, with our DFT code for the band gap and the permittivities, and pydefect 0.10.1 for the correction"}, "notes": ["Charges from +1 to −1 were calculated, in a supercell of 48 atoms whose images lie 9.9 Å apart. There, at one mean-value k-point, away from Γ, VASP relaxed nine defect structures with PBEsol, and then, with r²SCAN, the best at each charge that the defect held. A relaxation stops, often at its first step in the second functional, once it is predicted to gain under 4 meV more in the first or 8 meV in the second, and that gain is counted. One that runs out of steps may have up to 50 meV left. The size correction (after Kumagai and Oba) uses a static permittivity of 6.0 to 8.8 by axis. Of two sites it is on the one that is lowest at a charge of +1, by 0.06 eV in PBEsol. Its other charges were started only there, and on another site its levels may differ.", "Only the nearest neighbours are listed, so longer bonds may be left out.", "The remaining notes are on the crystal's structure and ground state.", "The gap in r²SCAN is typically 20 to 30% too narrow, by our tests."], "caution": "Some of these results are doubtful; see the notes after them.", "structure": {"cell": {"a": 5.36, "c": 23.355}, "sites": [["Sr", "3a", 0, 0, 0], ["Al", "6c", 0, 0, 0.4263], ["Sb", "6c", 0, 0, 0.2214], ["O", "3b", 0, 0, 0.5], ["O", "18f", -0.0002, 0.613, 0.0672]], "relaxed_in": "r²SCAN", "starting_structure": "a calculated one, made by putting other elements into a structure from the Materials Project or the Crystallography Open Database and relaxing it with the learned potential PET-OMat"}, "values": {"host_band_gap_eV": 4.38, "stable_charges": [1, 0], "further_charges_may_be_stable": true, "transition_levels": [{"charges": "+1/0", "above_valence_band_eV": null, "below_conduction_band_eV": null}]}, "ground_state": {"method": "r²SCAN", "program": "our DFT code", "energy_above_hull_meV_per_atom": 25, "magnetic_order": "none"}, "notes_on_the_results": {"notes": ["VASP then ran HSE06 on two of the defect's structures and on the perfect cell, with the atoms held. Those are the states that were stable in r²SCAN or might become so, and the hybrid hasn't tested any other charge. The valence-band top is the perfect cell's highest level, moved by r²SCAN's step from its k-point to the true top, and the gap of 4.4 eV is HSE06's by our DFT code. These values leave out spin–orbit coupling, which hardly changes the ground state's gap.", "As the Fermi level rises through the gap, the defect's charge goes from +1 to 0. (+1/0) isn't settled: at a charge of 0, the study in r²SCAN, with self-interaction taken out, traps its electron, and the hybrid binds it less than that study does, and by under 0.6 eV if at all, on a structure from that study. It isn't known whether the defect can turn negative.", "Counting from the valence-band top, the study from r²SCAN's energies, in the same gap, has (+1/0) at 3.44 eV. That study's energy at a charge of 0 isn't plain r²SCAN's, whose self-interaction tends to spread a carrier. The trapped electron's energy is taken from its orbital, as calculated in the same structure without that carrier. Not all of that study's levels are settled.", "At a charge of +1, it has 2 Al at 1.82 Å, where O had 2 Al at 1.72 Å.", "With self-interaction taken out, the study in r²SCAN traps an electron 0.93 eV from the conduction-band bottom, at a charge of 0. Methods can differ by half an eV or more on such a carrier, even on one structure.", "These further numbers aren't settled. A state at a charge of 0 isn't counted, since a carrier is bound less than in r²SCAN with its self-interaction taken out. If it is counted, then by HSE06's own states, at +1 and 0, (+1/0) lies 0.39 eV below the conduction-band bottom.", "No starting structure put a second electron into the first one's distortion, so a state with two may lie lower than any here, which would deepen its level or add one.", "HSE06 often makes so wide a gap too narrow, by a few tenths of an eV or, in the widest, by over 2 eV, so levels may lie further from one edge or both than is given, and one just inside the true gap may be missed."], "on_the_method": {"known_error": "Twenty donors' levels were 0.13 eV from measured ones on average, but the eight deeper than 0.1 eV were 0.3 off and the worst 1.2."}}, "run_times": {"this_property": ["Our DFT code, r²SCAN single point (12 atoms, 49 k-points): 4 s on 4 vCPUs (AMD EPYC).", "Our DFT code, HSE06 single point (12 atoms, 36 k-points): 21 s on 16 vCPUs (AMD EPYC).", "Our DFT code, r²SCAN single point with band energies (12 atoms, 108 k-points, bands at 4 k-points): 11 s on 4 vCPUs (AMD EPYC).", "Our DFT code, r²SCAN DFPT Γ-point phonons, permittivity and Born charges with their ground state (12 atoms, 49 k-points, further k-points of its own for the field's response): 29 s on 16 vCPUs (AMD EPYC).", "pydefect, finite-size charge corrections, 17 runs: 2 to 3 s each on 4 vCPUs, summing to 35 s.", "Its runs, timed or not, include those on the perfect crystal, and the semilocal search for the defect's structures."]}}